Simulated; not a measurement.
{"formula": "La5Mg2Mn3O15", "space_group": "P-1", "property": "effective masses", "method": {"name": "r²SCAN+U without spin–orbit coupling or phonons, as the bare bands' conductivity masses, averaged over each edge's carriers at 300 K", "program": "The DFT code and BoltzTraP2 26.3.1"}, "notes": ["A carrier's mass is the harmonic mean over directions.", "The distance to the next band is the least at one k-point, among the states within 0.1 eV of the edge.", "The moments are held in their order, which a real crystal may have lost at 300 K. Another order, even of nearly the same energy, can halve or double a heavy mass.", "Values are capped at 50 mₑ. A heavier mass is only rough, and the interpolation's noise can make it far too light.", "The calculated cell is nearly 10 copies of a smaller one. That folds the bands, so the next band can be the same one, brought from another wavevector.", "These masses can depend strongly on the U, and with the same U two codes differed by a quarter in one of our tests. Real carriers in such a crystal may hop as small polarons, which are left out.", "The remaining notes are on the crystal's structure and ground state.", "In our tests on oxides, the gap in r²SCAN with a U missed measured ones by 0.5 eV on average, and was about as often too wide as too narrow.", "r²SCAN+U can choose the wrong magnetic order, or give one to a crystal that really has none."], "caution": "Some of these results are doubtful; see the notes after them.", "structure": {"cell": {"a": 7.774, "b": 9.429, "c": 9.546, "alpha": 81.16, "beta": 66.27, "gamma": 66.59}, "sites": [["La", "2i", 0.0471, 0.3003, 0.1017], ["La", "2i", 0.1494, 0.8991, 0.3021], ["La", "2i", 0.2502, 0.4993, 0.4992], ["La", "2i", 0.3478, 0.1018, 0.6995], ["La", "2i", 0.4496, 0.6981, 0.8989], ["Mg", "2i", 0.1006, 0.5995, 0.1996], ["Mg", "2i", 0.3003, 0.8003, 0.5997], ["Mn", "1a", 0, 0, 0], ["Mn", "1d", 0.5, 0, 0], ["Mn", "2i", 0.1996, 0.2002, 0.4009], ["Mn", "2i", 0.3992, 0.4009, 0.7997], ["O", "2i", 0, 0.182, 0.8815], ["O", "2i", 0.0182, 0.3218, 0.5823], ["O", "2i", 0.0278, 0.7906, 0.636], ["O", "2i", 0.1717, 0.4115, 0.763], ["O", "2i", 0.1799, 0.8791, 0.8193], ["O", "2i", 0.2002, 0.0185, 0.5192], ["O", "2i", 0.2005, 0.381, 0.2808], ["O", "2i", 0.2201, 0.5211, 0.9803], ["O", "2i", 0.2305, 0.9888, 0.0379], ["O", "2i", 0.3732, 0.61, 0.1626], ["O", "2i", 0.3804, 0.0786, 0.2199], ["O", "2i", 0.3982, 0.2187, 0.9189], ["O", "2i", 0.4002, 0.5833, 0.6804], ["O", "2i", 0.4209, 0.7211, 0.3802], ["O", "2i", 0.4273, 0.1896, 0.4371]], "relaxed_in": "r²SCAN+U (U = 1.7 eV on Mn)", "starting_structure": "a calculated one from the Materials Project"}, "values": {"electron_mass_mₑ": 4.7, "electron_masses_by_direction_mₑ": {"at 2° from a": 3.0, "at 4° from [1−1−1]": 5.3, "at 3° from [01−1]": 8.3}, "electron_density_of_states_mass_mₑ": 3.3, "effective_density_of_conduction_states_at_300_K_per_cm3": 1.5e+20, "distance_to_the_next_conduction_band_of_its_spin_eV": 0.25, "hole_mass_mₑ": 0.81, "hole_masses_by_direction_mₑ": {"along a": 0.27, "at 2° from [1−1−1]": 49, "at 2° from [01−1]": "over 50"}, "hole_density_of_states_mass_mₑ": 2.5, "effective_density_of_valence_states_at_300_K_per_cm3": 9.9e+19, "distance_to_the_next_valence_band_of_its_spin_eV": 0.43}, "ground_state": {"method": "r²SCAN+U", "program": "dft", "energy_above_hull_meV_per_atom": 1, "magnetic_order": "antiferromagnetic"}, "notes_on_the_results": {"notes": ["Holes: 0.27 mₑ along a, 48.8 at 2° from [1−1−1] and 68 at 2° from [01−1], with a harmonic mean of 0.81. Their density-of-states mass, with all bands and valleys, is 2.49 mₑ. At the edge's own wavevector, the next band of its spin lies 0.53 eV lower. Among the states within 0.1 eV of the edge, that vertical distance falls to about 0.43 eV."], "on_the_method": {"known_error": "We have no test on magnets or on bands as narrow as its electrons', whose masses depend strongly on the functional and the U, and whose real carriers often hop as small polarons."}}, "run_times": {"this_property": ["r²SCAN+U single point with band energies, 9 runs (100 atoms, 36 k-points, spin-polarised): from 5.9 min (bands at 26 k-points) to 20 min (bands at 160 k-points) on 16 vCPUs, summing to 2.0 h.", "BoltzTraP2, band interpolation and Boltzmann transport (100 atoms, 10 bands, 447 irreducible k-points): 7 s on 4 vCPUs (AMD EPYC).", "Together these used 32 vCPU-hours."]}}